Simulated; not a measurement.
{"formula": "FeCo5", "space_group": "P-3m1", "property": "magnetic ground state among collinear orders", "method": {"name": "r²SCAN", "program": "dft", "known_error": "On metals of V to Ni other than oxides and halides in our tests, it told rightly whether a magnet has a net moment or is an antiferromagnet in 82 of 96, made strong magnets' net moments 14% too large on average, and gave moments to 13 of 22 that have no magnetic order. Its competing phases and elements may have used any of our builds. Put on one zero, their energies agreed within 0.13 meV per atom in nine of ten, but about one magnetic run in fifty ended in another state."}, "notes": ["The moments are spins alone, and a site's is that within a sphere whose radius is about 0.4 of its atom's shortest bond.", "A label such as Co1 counts that element's sites, in the structure's order.", "Moments that are too large can reverse the polarisation's sign, as they do in iron.", "r²SCAN puts the magnetic metals Cr, Fe and Co too low in energy beside many of their compounds, so one that has been made can seem unstable, most of all where that element is among its competing phases.", "In our tests r²SCAN made most magnetic metals' net moments too large, a few by over half. A weak moment can be several times too large, and even a large one may not be real."], "caution": "Some of these results are doubtful; see the notes after them.", "values": {"magnetic_order": "ferromagnetic", "kind_of_order_is_decided_in_this_method": true, "net_moment_μB_per_formula_unit": 12.38, "magnetisation_T": 2.17, "site_moments_μB": {"Fe": 2.97, "Co1": 2.04, "Co2": 1.99, "Co3": 2.04}, "spin_polarisation_at_fermi_level_percent": -65, "list_of_orders": [{"order": "parallel spins", "energy_meV_per_magnetic_atom": 0}, {"order": "spins opposed in half of the Co2–Co3 pairs at 2.42 Å, half of the Co1–Co3 pairs at 2.43 Å, none of the Co2–Fe pairs at 2.43 Å and half of the Co2–Co3 pairs at 2.45 Å", "energy_meV_per_magnetic_atom": 189}, {"order": "spins opposed in none of the Co2–Co3 pairs at 2.42 Å, 1/3 of the Co1–Co3 pairs at 2.43 Å, 1/3 of the Co2–Fe pairs at 2.43 Å and 1/4 of the Co2–Co3 pairs at 2.45 Å", "energy_meV_per_magnetic_atom": 214}, {"order": "Co opposed to Fe (spins opposed in none of the Co2–Co3 pairs at 2.42 Å, none of the Co1–Co3 pairs at 2.43 Å, all of the Co2–Fe pairs at 2.43 Å and none of the Co2–Co3 pairs at 2.45 Å) (1.4 μB on Fe)", "energy_meV_per_magnetic_atom": 290}, {"order": "spins opposed in all of the Co2–Co3 pairs at 2.42 Å, none of the Co1–Co3 pairs at 2.43 Å, none of the Co2–Fe pairs at 2.43 Å and all of the Co2–Co3 pairs at 2.45 Å", "energy_meV_per_magnetic_atom": 354}]}, "structure": {"cell": {"a": 3.972, "c": 4.878}, "sites": [["Fe", "1a", 0, 0, 0], ["Co", "1b", 0, 0, 0.5], ["Co", "2d", "1/3", "2/3", 0.1655], ["Co", "2d", "1/3", "2/3", 0.6614]], "relaxed_in": "r²SCAN", "starting_structure": "a calculated one from the Alexandria database"}, "ground_state": {"method": "r²SCAN", "program": "dft", "energy_above_hull_meV_per_atom": 9}, "notes_on_the_results": {"notes": ["By their coarse meshes of k-points, the list's energies can be several meV off.", "The polarisation is averaged over about 0.1 eV, and is negative since it favours the minority spin.", "This is the lowest state found from 19 collinear starts. The list's distances and energies, per Fe or Co atom, are from rougher runs with fewer k-points, on the structure relaxed from parallel spins. The list leaves out further states, from +220 up."]}}